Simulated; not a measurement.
{"formula": "K3NaF6", "space_group": "C2/c", "property": "magnetic ground state among collinear orders", "method": {"name": "r²SCAN", "program": "dft", "known_error": "On insulators without a U in our tests, it told rightly whether a magnet has a net moment or is an antiferromagnet in 124 of 135, missed measured ordered moments by 0.4 μB on average, and gave an order to 9 of 22 that really have none. Its competing phases and elements may have used any of our builds. Put on one zero, their energies agreed within 0.13 meV per atom in nine of ten, but about one magnetic run in fifty ended in another state."}, "notes": ["The moments are spins alone, and a site's is that within a sphere whose radius is about 0.4 of its atom's shortest bond.", "A label such as F2 counts that element's sites, in the structure's order.", "Where the moments lie on non-metals, the gap in r²SCAN can be far narrower than a hybrid functional's."], "caution": "Some of these results are doubtful; see the notes after them.", "values": {"magnetic_order": "antiferromagnetic", "kind_of_order_is_decided_in_this_method": false, "net_moment_μB_per_formula_unit": 0.0, "site_moments_μB": {"F2": [0.48, -0.48], "F3": [0.46, -0.46]}, "list_of_orders_from_another_structure_or_filling": [{"order": "parallel spins", "energy_meV_per_magnetic_atom": 0}, {"order": "spins opposed in all of the F–F pairs at 3.17 Å, none at 3.19 Å and all at 3.60 Å", "energy_meV_per_magnetic_atom": 0.3}, {"order": "spins opposed in 1/3 of the F–F pairs at 3.17 Å, 1/3 at 3.19 Å and 1/3 at 3.60 Å", "energy_meV_per_magnetic_atom": 10.4}, {"order": "spins opposed in 2/3 of the F–F pairs at 3.17 Å, 2/3 at 3.19 Å and none at 3.60 Å", "energy_meV_per_magnetic_atom": 21}, {"order": "the ground state's order (spins opposed in none of the F–F pairs at 3.17 Å, all at 3.19 Å and all at 3.60 Å)", "energy_meV_per_magnetic_atom": 57}]}, "structure": {"cell": {"a": 11.237, "b": 9.118, "c": 7.29, "beta": 94.93}, "sites": [["K", "4e", 0, 0.6046, 0.25], ["K", "8f", 0.1457, 0.0758, 0.6092], ["Na", "4c", 0.25, 0.25, 0], ["F", "8f", 0.0749, 0.1609, 0.9325], ["F", "8f", 0.1633, 0.4674, 0.0786], ["F", "8f", 0.2377, 0.3541, 0.6926]], "relaxed_in": "r²SCAN", "starting_structure": "a calculated one from the Alexandria database"}, "ground_state": {"method": "r²SCAN", "program": "dft", "energy_above_hull_meV_per_atom": 59}, "notes_on_the_results": {"notes": ["By their coarse meshes of k-points, the list's energies can be several meV off.", "The runs in the list of orders had another structure, spin state or filling of the orbitals than the ground state, so their energies don't measure the coupling of its spins.", "The crystal's relaxation began in space group R-3c with 20 atoms in the primitive cell, and didn't keep that symmetry.", "The magnetic order is undecided, since the lowest states are too close to rank with confidence. One of them has a net moment of 2.0 μB per formula unit, and the values are for another. Spins are parallel out to 3.18 Å, and opposed in all of the F3–F3 pairs at 3.42 Å and in all of the F2–F3 pairs at 3.51 Å. The spins form (110) layers 1.6 to 2.0 Å apart, two up and two down.", "No state is clearly lower than this one, of those found from 42 collinear starts. The list's distances and energies, per magnetic atom, are from rougher runs with fewer k-points, on the structure to which parallel spins first relaxed. With the two compared states relaxed and with the full k-points, this state lies 0.5 meV per magnetic atom above parallel spins. That is within these runs' error. The gap depends on the order: in r²SCAN and on the same k-points, another state, with a net moment of 2.0 μB per formula unit, has a gap that is 0.08 eV narrower. The list leaves out further states, from +21 up. The atoms that count as magnetic here are 2/3 of the F.", "This order ends lower than in the list, after a relaxation that strains the crystal by up to 7.8% and shifts atoms by up to 0.32 Å.", "Parallel spins gain 79 meV per magnetic atom when they are relaxed from this order's own structure. The comparison of the orders is with that state."]}}